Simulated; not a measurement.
{"property": "adsorption energy", "adsorbate": "HBr", "adsorbate_name": "hydrogen bromide", "adsorbate_formula": "HBr", "surface": "a free monolayer of MoSe₂", "series": ["Adsorption of the hydrogen halides on a free monolayer of MoSe₂, changing the halogen", "Adsorption of HBr on layered materials, changing the material"], "definition": "The energy of the slab with one adsorbate, less those of the relaxed clean slab and the free adsorbate, so that a negative one means binding. It has no zero-point, thermal or spin–orbit term.", "method": "Plane-wave PAW DFT, with a dipole correction and Gaussian smearing of 0.01 eV, extrapolated to none. r²SCAN+rVV10 relaxed the slabs at a cutoff of 570 eV with a shifted 2×2 mesh. rev-vdW-DF2, RPBE-D3, HSE06-D3 and ωB97M-V are self-consistent single points on those structures, at 510 eV (570 for ωB97M-V). D3 is the dftd3 library's, with zero damping for RPBE and Becke–Johnson damping for HSE06. The free adsorbate is in a box, at Γ. The DFT code's cutoffs are the middle of a smooth edge, and its single points have its search for lower electronic states. The slab's runs have no spin, and that with the adsorbate was tested for a magnetic state.", "slab": "The sheet has the bulk crystal's lattice, and one atom is held so that it can't drift. Its cell has 32 Se and 16 Mo, and one adsorbate on one side, which is 0.66 per nm².", "search": "The learned potential PET-MAD with D3 proposed poses from 80 starts and 24 further moves. DFT took a few steps in 10 trials, and went on to relax 4. The search was for the whole molecule, and didn't look for its reactions, whose products may lie much lower. Starts were put in contact, so a barrier may lie between the gas and a structure here.", "known_errors": "Against 9 measured energies of hydrocarbons, N₂ and CO on graphite or graphene, r²SCAN+rVV10 passed our check. It missed them by 0.01 eV on average (3% of their mean), and changes between like cases by 0.02 eV (7%). The other methods' errors in the energies were 6% in rev-vdW-DF2 and 6% in RPBE-D3. None of those adsorbates had Br, so this case counts as unchecked. In 76 adsorptions of molecules on silicon and, less often, its oxide and nitride, mostly weak ones, the mean differences from our values corrected to CCSD(T) were 8% (0.05 eV) for r²SCAN+rVV10, 10% for rev-vdW-DF2, 12% for ωB97M-V, 15% for RPBE-D3 and 17% for HSE06-D3. In 70 random cases, two searches that were at least as thorough as this one differed by over 0.05 eV in five (by up to 1.2 eV, or about 50%), and in a sixth only one of them found a minimum with the molecule whole. So a lower structure is missed in a few per cent or more. In 25 cases, 1.3 to 2 times the area moved the energy by 0.02 eV on average (1%), and 0.19 at most. In 27 cases on nine crystalline faces, a slab half as thick again moved it by 0.01 eV on average (1%) and 0.08 at most, but on rutile TiO₂(110) the thickness moved it by up to 0.3 eV (12%).", "adsorption_energy_eV": {"r²SCAN+rVV10": -0.18, "rev-vdW-DF2": -0.18, "RPBE-D3": -0.22, "HSE06-D3": -0.29, "ωB97M-V": -0.18}, "agreement": "The 5 functionals agree on the sign. They span 0.11 eV, or 61% of r²SCAN+rVV10's value.", "in_r²SCAN+rVV10": {"geometry": {"about": "A bond here is a distance within 0.4 Å of the sum of two covalent radii, or 0.3 Å with H.", "binding": "No atom of it is within bonding distance of the surface. It donates 1 hydrogen bond.", "hydrogen_bonds_ang": [{"adsorbate Br–H···Se": 2.53}], "height_of_its_lowest_Br_over_the_outermost_Se_ang": 3.51, "its_most_changed_bonds_free_and_adsorbed_ang": {"Br–H": [[1.418, 1.431]]}, "largest_move_in_the_slab_but_for_H_ang": {"Se": 0.01}, "shortest_distance_to_its_periodic_images_ang": 12.56}, "parts_of_the_energy_eV": {"straining_the_slab": 0.0, "straining_the_adsorbate": 0.0, "joining_the_two_in_those_shapes": -0.18}, "rVV10's_term_within_the_whole_eV": -0.11, "bader_charges_e": {"net_on_the_adsorbate's_atoms": -0.03, "at_its_closest_bonds_before_and_after": {"adsorbate H": [0.13, 0.14], "surface Se (which had bonds to 3 Mo)": [-0.54, -0.57]}}, "dipole_of_the_free_adsorbate_debye": 0.83, "shift_of_the_vacuum_level_on_adsorption_eV": 0.21, "vibrations": {"about": "Harmonic and unscaled. The slab is fixed. Modes against the surface are rough, and those under 100 cm⁻¹ aren't listed.", "free_per_cm": [2640], "adsorbed_per_cm": [2456, 235, 211], "change_of_zero_point_energy_on_adsorption_eV": 0.02}, "other_relaxed_structures": [{"binding": "No atom of it is within bonding distance of the surface, and it has no ordinary hydrogen bond.", "energy_from_the_same_zero_eV": -0.15}], "structure": {"about": "In Å, from the slab's nearest atom, with z along the outward normal.", "cell_ang": [[13.222, 0.0, 0.0], [-6.611, 11.45, 0.0], [0.0, 0.0, 20.0]], "adsorbate": ["Br 1.53 0.88 3.52", "H 0.81 0.46 2.35"], "nearest_atoms_of_the_slab": ["Se 0.00 0.00 0.00", "Se 3.31 0.00 0.01", "Se 1.66 2.87 0.01", "Mo 1.66 0.96 -1.64", "Se 1.66 -2.86 0.01", "Se -1.65 2.87 0.01", "Mo 0.00 -1.91 -1.65", "Mo -1.65 0.96 -1.65", "Se -1.65 -2.86 0.01", "Se -3.30 0.00 0.01"]}}, "orbital_levels_from_the_vacuum_eV": {"about": "A thin slab's edges differ from a thick crystal's, and may be those of either face. An empty level within 1.2 eV of the vacuum is left out.", "r²SCAN+rVV10": {"clean_slab_over_the_whole_zone": {"highest_filled": -5.58, "lowest_empty": -4.02}, "free_adsorbate": {"highest_filled": -7.74}, "with_the_adsorbate_on_the_mesh": {"highest_filled": -5.83, "lowest_empty": -4.18, "shares_of_those_on_the_adsorbate": [0.0, 0.0]}}, "HSE06": {"clean_slab_over_the_whole_zone": {"highest_filled": -5.73, "lowest_empty": -3.82}, "free_adsorbate": {"highest_filled": -8.37}, "with_the_adsorbate_on_the_mesh": {"highest_filled": -5.99, "lowest_empty": -3.98, "shares_of_those_on_the_adsorbate": [0.0, 0.0]}}}, "runs_below": "They are those on the slab with its adsorbate, and any that ran out of memory. The references' had like inputs, and are left out with their warnings. The first steps were stopped after six on purpose, which the DFT code can call a failure.", "run_times": ["search for poses with the learned potential PET-MAD-S 1.6.0 and D3 (50 atoms): 239 s on 16 vCPUs (AMD EPYC).", "r²SCAN+rVV10 first steps from several poses in the DFT code, 3 runs (50 atoms): 431 to 902 s each on 8 vCPUs (AMD EPYC, Intel Xeon).", "r²SCAN+rVV10 forces at displaced structures, for vibrations, in the DFT code (50 atoms): 784 s on 8 vCPUs (Intel Xeon).", "r²SCAN+rVV10 single point, 3 runs (50 atoms): 517 to 959 s each on 8 vCPUs (AMD EPYC, Intel Xeon).", "rev-vdW-DF2 and RPBE single points (50 atoms): 49 s on 8 vCPUs (AMD EPYC).", "HSE06 single point (50 atoms): 870 s on 8 vCPUs (AMD EPYC).", "run in the DFT code that needed more memory: 1,081 s on 8 vCPUs (AMD EPYC).", "ωB97M-V single point (50 atoms): 3,907 s on 16 vCPUs (Intel Xeon)."]}